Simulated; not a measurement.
{"fragment": "C2H2", "formula": "C2H2", "face": "C54-TiSi₂(111)", "about": "Part of a network of reactions for the thermal atomic layer deposition of TiSi2 on itself. The slab was cut from the crystal at rev-vdW-DF2's lattice (a = 4.805, b = 8.267, c = 8.541 Å), and is 6.9 Å thick, with its lowest 42% of atoms held and Si outermost. In rev-vdW-DF2 it had the lowest surface energy of 26 endings of 9 low-index faces that aren't polar, each in its smallest cell, at chemical potentials midway between those of the film's equilibria with its two neighbouring solids. In rev-vdW-DF2's tests of this slab with Cl, CO and an adatom, a finer k-mesh than the energies' moved an energy of adsorption by up to 0.01 eV (1.1%), a wider cell (where the site was the same) by 0.006 eV (0.5%), and more held layers by 0.04 eV (3.5%), where the percentages are of those energies' mean size. The film is taken to be this form of the crystal, though it may grow in another, or be amorphous.", "method": "Plane-wave PAW DFT. rev-vdW-DF2 made the structures and vibrations, from starts that learned potentials proposed, and r²SCAN+rVV10, optB88-vdW and RPBE are single points on those structures. optB88-vdW is close kin to rev-vdW-DF2, so their agreement shows little, and RPBE has no dispersion, so it binds large fragments too weakly. A star marks what is adsorbed. Each fragment is alone in its cell on a clean face, where a film that grows is crowded and rough. Energies are electronic, with no zero-point energy unless they say so. The slab is Ti24Si48, with its lowest 30 atoms held, in a cell of 1.36 nm² by 22.5 Å, with a dipole correction. Its k-mesh is 2×2 shifted for structures and 3×3 for energies, which are extrapolated from a Gaussian smearing of 0.2 eV. Each energy had a search for lower electronic states. rev-vdW-DF2's also tested for a magnet, and the other methods have spin only where it found one. Free molecules and solids were relaxed in rev-vdW-DF2 too, in cells and meshes of their own, and each method has one cutoff for them and the slab. Atoms count as bonded within 1.22 times the sum of their covalent radii plus 0.1 Å, and hollows of different stacking aren't told apart. Wavenumbers are with the slab held still, so by the reduced mass the stretch of a bond to one of its atoms is too low, by up to about half where that atom is much the lighter.", "search": "The learned potential PET-MAD relaxed 40 starts, which were made by docking it at random sites. It then tried 16 changes to the lowest. Another learned potential relaxed 96 more starts. DFT relaxed 2 of the proposed structures.", "known_errors": ["Against 9 binding energies of H, O and small molecules on Ru, Rh and Ir, derived from measurements, the mean absolute error was 0.33 eV (29% of the mean size) in rev-vdW-DF2, 0.49 (43%) in r²SCAN+rVV10, 0.33 (29%) in optB88-vdW and 0.29 (25%) in RPBE. In rev-vdW-DF2, all of them were too strong. RPBE's error is mostly that of NH₃ and two alkanes, which it binds too weakly or not at all. In rev-vdW-DF2, 7 differences between them of over 0.2 eV (0.61 on average) were 25% off, and 100% had the right sign. So rev-vdW-DF2 missed our pass mark (0.2 eV and 25%, with differences under 50% off and 85% right in sign). Trends between faces are barely tested. No measured case had a halogen, a precursor or a large ligand, or was on Mo or a compound.", "A random 75 early fragments were searched again, about three times as hard and from another seed. In rev-vdW-DF2 that found a state over 0.1 eV lower (3% of a mean formation energy) in 6 of them, by at most 0.8 eV. The larger ones among them had had about 50 to 65 starts on PET-MAD, where later ones have 112."], "adsorption_energy_eV": {"reaction": "C2H2(g) → C2H2*", "rev-vdW-DF2": -2.47, "r²SCAN+rVV10": -2.61, "optB88-vdW": -2.43, "RPBE": -1.85, "range": "0.76 eV, 32% of their mean size (0.18 eV without RPBE)", "signs": "agree"}, "formation_energy_eV": {"reaction": "2 CH4(g) → C2H2* + 3 H2(g)", "rev-vdW-DF2": 2.04, "r²SCAN+rVV10": 2.3, "optB88-vdW": 2.0, "RPBE": 2.69, "range": "0.69 eV, 31% of their mean size (0.30 eV without RPBE)", "signs": "agree"}, "desorption": {"about": "Whole, by detailed balance with an ideal gas, assuming that every collision sticks with no barrier, on 15 sites a nm². It may react sooner. The adsorbate's atoms vibrate harmonically on a rigid slab, with imaginary modes and those under 50 cm⁻¹ raised to that, which understates the entropy of what is loosely bound.", "°C": [200, 300, 400], "rev-vdW-DF2_zero_point_change_on_adsorbing_eV": 0.1, "free_energy_of_adsorption_at_10_Pa_eV": {"rev-vdW-DF2": [-1.18, -0.92, -0.66], "r²SCAN+rVV10": [-1.32, -1.06, -0.8], "optB88-vdW": [-1.14, -0.88, -0.62], "RPBE": [-0.56, -0.3, -0.04]}, "log10_rate_constant_per_s": {"rev-vdW-DF2": [-8.4, -3.9, -0.8], "r²SCAN+rVV10": [-9.9, -5.1, -1.9], "optB88-vdW": [-8.0, -3.6, -0.5], "RPBE": [-1.8, 1.5, 3.8], "range": [8.1, 6.6, 5.7], "range_without_RPBE": [1.9, 1.5, 1.4]}}, "in_rev-vdW-DF2": {"bonded": "C to 1 Si and 1 Ti (×2)", "bonds_to_the_slab_Å": {"C1–Si(s)": [1.85], "C1–Ti(s)": [2.43], "C3–Si(s)": [1.88], "C3–Ti(s)": [2.42]}, "own_bonds_Å": {"C1–H2": 1.1, "C1–C3": 1.39, "C3–H4": 1.1}, "bader_charge_e": -1.62, "bader_charges_e": {"C1": -0.89, "H2": 0.05, "C3": -0.82, "H4": 0.04}, "work_function_eV": {"clean": 4.68, "with_it": 4.54}, "d_band_centre_of_the_bonded_atoms_when_clean_eV": 1.13, "largest_move_of_a_slab_atom_Å": 0.43, "wavenumbers_cm-1": "209 324 350 499 627 692 857 1032 1209 1286 2998 3018", "poses_and_their_eV_above_it_on_the_structures_mesh": [["C to 1 Si and 1 Ti (×2)", 0.0], ["C to 1 Si and 1 Ti (×2)", 0.29]], "structure_Å": "C1 0.00 0.00 1.23; H2 -0.52 0.59 1.99; C3 1.38 0.09 1.10; H4 1.95 0.70 1.81; Ti(s) 0.46 0.92 -0.98; Si(s) -0.97 -1.11 0.11; Si(s) 2.27 -0.75 -0.33"}, "run_times": ["a search for a fragment's poses with the learned potential PET-MAD (76 atoms): 143 s on 16 vCPUs (AMD EPYC).", "relaxations with a learned potential, and not DFT (76 atoms): 15 s on one shared H100.", "rev-vdW-DF2 relaxation of a slab, 3 runs (72 to 76 atoms): 25 to 59 s each on 16 vCPUs (AMD EPYC).", "rev-vdW-DF2 single point on a slab, with a search for lower electronic states, 3 runs (72 to 76 atoms): 15 to 203 s each on 16 vCPUs (AMD EPYC).", "r²SCAN+rVV10 single point on a slab, with a search for lower electronic states, 2 runs (72 to 76 atoms): 68 to 82 s each on 16 vCPUs (AMD EPYC).", "optB88-vdW single point on a slab, with a search for lower electronic states, 2 runs (72 to 76 atoms): 23 to 32 s each on 16 vCPUs (AMD EPYC).", "RPBE single point on a slab, with a search for lower electronic states, 2 runs (72 to 76 atoms): 31 to 39 s each on 16 vCPUs (AMD EPYC).", "rev-vdW-DF2 force constants of an adsorbate by finite differences in the DFT code (76 atoms): 275 s on 16 vCPUs (AMD EPYC)."]}